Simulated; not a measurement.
{"formula": "CaSO4", "space_group": "Cmcm", "property": "point defect", "of": {"defect": "interstitial Li"}, "method": {"name": "r²SCAN supercell at one k-point, searched from several starting structures in PBEsol, corrected for its size, and set against HSE06's band edges", "program": "VASP 6.6.1, with our DFT code for the band edges and the permittivity, and pydefect 0.10.1 for the correction", "known_error": "This sort of defect wasn't checked systematically, but donors' levels deeper than 0.1 eV were 0.4 eV from measured ones on average, and anion vacancies' 0.6 eV; formation energies were 0.5 eV off for Schottky and Frenkel pairs, nearly all in halides, and a like calculation of neutral oxygen vacancies was 0.8 eV off."}, "notes": ["Charges from +1 to −3 were calculated, in a supercell of 72 atoms whose images lie 9.9 Å apart. There, at one mean-value k-point, away from Γ, VASP relaxed eleven defect structures with PBEsol, and then, with r²SCAN, the best at each charge that the defect held. A relaxation stops, often at its first step in the second functional, once it is predicted to gain under 4 meV more in the first or 8 meV in the second, and that gain is counted. One that runs out of steps may have up to 50 meV left. The size correction (after Kumagai and Oba) uses a static permittivity of 5.8 to 7.3 by axis.", "Only its likeliest places were calculated, so a lower one may have been missed. Only the nearest neighbours are listed, so longer bonds may be left out. HSE06 often makes so wide a gap too narrow, by a few tenths of an eV or, in the widest, by over 2 eV, so levels may lie further from one edge or both than is given, and one just inside the true gap may be missed. The edges' error also passes into the formation energies of charged states, and of those with a shallow or localised carrier.", "The remaining notes are on the crystal's structure and ground state.", "The gap in r²SCAN is typically 20 to 30% too narrow, by our tests."], "caution": "Some of these results are doubtful; see the notes after them.", "structure": {"cell": {"a": 7.005, "b": 6.203, "c": 7.011}, "sites": [["Ca", "4c", 0, 0.1495, 0.25], ["S", "4c", 0, 0.6531, 0.25], ["O", "8f", 0, 0.2036, 0.5813], ["O", "8g", 0.1702, 0.512, 0.25]], "relaxed_in": "r²SCAN", "starting_structure": "a measured one from the Crystallography Open Database"}, "values": {"host_band_gap_eV": 8.09, "stable_charges": [1], "further_charges_may_be_stable": true, "transition_levels": [], "formation_energy_with_fermi_level_at_valence_band_top_eV": {"+1": -3.03}, "formation_energy_with_fermi_level_in_mid_gap_eV": 1.01, "growth_for_these_energies": {"favours_the_defect": "most", "chemical_potentials_from_elements_at_0_K_eV": {"Li": -2.02}, "in_equilibrium_with": ["solid CaO from the Materials Project", "solid CaS from the Materials Project", "solid Li₂SO₄ from the Materials Project"]}}, "ground_state": {"method": "r²SCAN", "program": "our DFT code", "energy_above_hull_meV_per_atom": 0, "magnetic_order": "none"}, "notes_on_the_results": {"notes": ["Aligned by the mean electrostatic potential, HSE06's valence-band top lies 0.83 eV below r²SCAN's, and its conduction-band bottom 0.36 eV above r²SCAN's, whose gap is 6.90 eV with the supercell's settings. Unless it is said below, a deep level stays put while those edges move, so its depth changes by that edge's shift.", "At a charge of +1, it has 4 O at 1.87 to 2.00 Å. At a charge of −3, it has 6 O at 1.92 to 2.09 Å, and 2 O atoms have moved 1.4 Å off their sites.", "At a charge of −1 it or the atoms near it can rearrange, but the best such structure that was found misses being stable by 0.41 eV where it comes nearest: it has 5 O at 1.89 to 2.16 Å and 1 S at 2.25 Å, and one O atom has moved 0.8 Å off its site.", "From its element at 0 K, whatever else that would form, it costs 2.02 eV less.", "At a charge of −3 the defect has more electrons than its kind usually holds. The extra electrons may be trapped on the host's atoms beside it, and no run shows whether they would be lower if trapped far away.", "A charge more negative than 0 would be unusual for this defect, and isn't counted. Whether a charge more negative than +1 is stable isn't known, since that turns on an energy that this method can't give.", "These numbers aren't settled, and are only for information. With the Fermi level at the valence-band top, the formation energy came out at 3.60 eV at a charge of 0, 8.82 eV at −1, 14.85 eV at −2 and 19.87 eV at −3. Counted from the valence-band top, the runs put the level (+1/−3) at 5.73 eV.", "O₂ is taken as no richer than at 1000 K and 1 bar, and all else is at 0 K. With the Fermi level less than 3.03 eV above the valence-band top its energy is below zero, so it would form until it had pushed the Fermi level back."]}, "run_times": {"this_property": ["Our DFT code, r²SCAN single point (12 atoms, 72 k-points): 7 s on 4 vCPUs (AMD EPYC).", "Our DFT code, HSE06 single point (12 atoms, 32 k-points): 12 s on 16 vCPUs (AMD EPYC).", "Our DFT code, r²SCAN single point with band energies (12 atoms, 108 k-points, bands at 4 k-points): 8 s on 4 vCPUs (AMD EPYC).", "Our DFT code, r²SCAN DFPT Γ-point phonons, permittivity and Born charges with their ground state (12 atoms, 72 k-points, further k-points of its own for the field's response): 16 s on 16 vCPUs (AMD EPYC).", "pydefect, finite-size charge corrections, 13 runs: 2 to 3 s each on 4 vCPUs, summing to 28 s.", "Its runs, timed or not, include those on the perfect crystal, and any on an element, but not those behind its hull of competing phases."]}}